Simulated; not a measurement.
{"formula": "Pd2PtSe4", "space_group": "Imma", "property": "orbital make-up of the electronic states", "method": {"name": "r²SCAN, with Löwdin's projections of the states", "program": "our DFT code", "known_error": "In our tests on 61 crystals, our DFT code and VASP agreed within 0.05 eV on a centre and 1 point on a share nine times in ten, but another choice of orbitals often changes a share by 10 to 60% of itself, and typically moves a centre by 0.1 eV, or by 0.3 for an early metal's d and 0.7 for a metal's p."}, "notes": ["Our DFT code projects the states on free atoms' orbitals, made orthogonal by Löwdin's method, and our own script averages over energy, so counts and shares are approximate.", "A shell's centre is the mean energy of the middle 80% of its filled states, over all its element's atoms, and its marks are the means around their 10% and 90% points. Its count includes its share of the bonds, so a formally empty shell has one too.", "Energies are from the Fermi level, and states are counted down to −12 eV, or −17 for Se 4p. A shell may have gaps between its marks, so its centre is a mean and needn't be a level. Weight in a distant band can pull a mark far out, and the centre too.", "Densities of states are of both spins, and are converged to about 5%, except beside narrow peaks and in dips. Those at the Fermi level are averaged over about 0.1 eV, so beside a steep edge they take in its tail.", "The rest of the states lies in shells that aren't named, such as most elements' outer s, or in no orbital, as between the atoms. Most metals' empty p shells aren't projected on, so their neighbours' counts and shares take in part of that weight.", "These states are calculated without spin–orbit coupling, which would split Pt 5d and Se 4p."], "values": {"filled_shells": {"Pd 4d": {"electrons_per_atom": 9.0, "centre_eV": -3.38, "lower_mark_eV": -5.6, "upper_mark_eV": -1.4}, "Pt 5d": {"electrons_per_atom": 8.5, "centre_eV": -4.36, "lower_mark_eV": -6.3, "upper_mark_eV": -2.3}, "Se 4p": {"electrons_per_atom": 4.3, "centre_eV": -4.15, "lower_mark_eV": -6.5, "upper_mark_eV": -1.1}}, "states_at_the_fermi_level_per_eV_per_atom": 0.35, "mean_states_per_eV_per_atom_in_ranges_from_the_fermi_level": {"−1.5 to 0 eV": 0.49, "−0.3 to 0 eV": 0.31, "0 to 0.3 eV": 0.43, "0 to 1.5 eV": 0.61}, "shares_at_the_fermi_level_percent": {"Se 4p": 56, "Pd 4d": 31, "Pt 5d": 5, "the rest": 8}, "states_at_the_fermi_level_per_eV_per_atom_of_its_element": {"Pd 4d": 0.38, "Pt 5d": 0.12, "Se 4p": 0.34}}, "structure": {"cell": {"a": 7.456, "b": 7.47, "c": 10.551}, "sites": [["Pd", "4c", 0.25, 0.25, 0.25], ["Pd", "4e", 0, 0.25, 0.6265], ["Pt", "4a", 0, 0, 0], ["Se", "8h", 0, 0.0204, 0.2387], ["Se", "8i", 0.2276, 0.25, 0.0099]], "relaxed_in": "r²SCAN", "starting_structure": "a calculated one from the Alexandria database"}, "ground_state": {"method": "r²SCAN", "program": "our DFT code", "energy_above_hull_meV_per_atom": 56, "magnetic_order": "none"}, "notes_on_the_results": {"notes": ["Within 1.5 eV of the Fermi level the density of states, per eV and atom and averaged over about 0.1 eV, is highest (0.90) at the lower end of that range. Within 1.5 eV of the Fermi level it is lowest (0.31) at −0.15 eV."]}, "run_times": {"this_property": ["Our DFT code, r²SCAN single point with density of states (14 atoms, 7×7×7 k-mesh, 13×13×13 k-mesh for the density of states): 1.9 min on 16 vCPUs (Intel Xeon)."]}}